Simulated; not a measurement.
{"fragment": "Si2H6", "formula": "Si2H6", "covered_by": "hfac*, 2 in the cell, or 1.3 a nm²", "abbreviations": {"hfac": "hexafluoroacetylacetonate, C5HO2F6"}, "face": "Ru(0001)", "about": "Part of a network of reactions for the thermal atomic layer deposition of Ru on itself. The slab was cut from the crystal at rev-vdW-DF2's lattice (a = 2.711, c = 4.276 Å), and is 6.4 Å thick, with its lowest 50% of atoms held. In rev-vdW-DF2's tests of this slab with Cl, CO and an adatom, a finer k-mesh than the energies' moved an energy of adsorption by up to 0.01 eV (0.5%), a wider cell (where the site was the same) by 0.01 eV (0.6%), and more held layers by 0.07 eV (3.3%), where the percentages are of those energies' mean size.", "method": "Plane-wave PAW DFT in our DFT code. rev-vdW-DF2 made the structures and vibrations, from starts that learned potentials proposed, and r²SCAN+rVV10, optB88-vdW and RPBE are single points on those structures. optB88-vdW is close kin to rev-vdW-DF2, so their agreement shows little. RPBE has no dispersion, so it binds large fragments too weakly, to the slab and to each other. A star marks what is adsorbed. Energies are electronic, with no zero-point energy unless they say so. PET-MAD ran with D3 dispersion. The slab is Ru100, with its lowest 50 atoms held, in a cell of 1.59 nm² by 27.5 Å, with a dipole correction. Its k-mesh is 2×2 shifted for structures and 3×3 shifted for energies, which are extrapolated from a Gaussian smearing of 0.2 eV. Each energy had a search for lower electronic states. rev-vdW-DF2's also tested for a magnet, and the other methods have spin only where it found one. In a bond or a structure the slab's atoms are marked (s) and the layer's (l), and z is from the slab's highest atom under the layer alone. Atoms count as bonded within 1.22 times the sum of their covalent radii plus 0.1 Å, and hollows of different stacking aren't told apart. Wavenumbers are with the slab held still, so by the reduced mass the stretch of a bond to one of its atoms is too low, by up to about half where that atom is much the lighter. The layer is held still too, so the stretch of a heavy atom's bond to one of its light atoms can be several times too low. The layer's copies are spectators, and whatever the equation names is added to them. Every structure has that same count, which stay whole on the slab but are arranged anew, and its energy is taken against the layer alone, as its own search arranged it, which needn't be the lowest way. What is added can squeeze the spectators into the rest of a small cell, which can cost more than on a wide face at this coverage. Only a metal atom that is added, bare or in a complex, may bond to spectators, and not if one of its ligands is their like. Any other bond to one counts as another species, and so as another step. Whether such a layer would form, or last at a process's temperature, isn't tested here.", "the_layer_alone_in_rev-vdW-DF2": {"copies_by_their_bonds": {"C to 1 Ru (×2); C to 2 Ru; O to 2 Ru (×2)": 2}}, "known_errors": ["Against 9 binding energies of H, O and small molecules on Ru, Rh and Ir, derived from measurements, the mean absolute error was 0.33 eV (29% of the mean size) in rev-vdW-DF2, 0.49 (43%) in r²SCAN+rVV10, 0.33 (29%) in optB88-vdW and 0.29 (25%) in RPBE. In rev-vdW-DF2, all of them were too strong. RPBE's error is mostly that of NH₃ and two alkanes, which it binds too weakly or not at all. In rev-vdW-DF2, 7 differences between them of over 0.2 eV (0.61 on average) were 25% off, and 100% had the right sign. So rev-vdW-DF2 missed our pass mark (0.2 eV and 25%, with differences under 50% off and 85% right in sign). Trends between faces are barely tested. No measured case had a halogen, a precursor or a large ligand, or was on Mo or a compound.", "That check is of clean faces. Among spectators only two values were checked, water's binding among O on Ru and CO's barrier to burning among O on Rh (with 0.44 of a layer, against the measured 0.5), and the mean absolute error was 0.18 eV (20% of the mean size) in rev-vdW-DF2, 0.33 (37%) in r²SCAN+rVV10, 0.18 (21%) in optB88-vdW and 0.27 (30%) in RPBE. These are too few for a pass.", "A lower arrangement may exist. A fragment that is no step's reactant has seldom had such a start.", "Of 161 random states and tops on covered faces, a search twice as long from another seed found one lower by over 0.1 eV for 29 (18%), by 1.12 eV at most, and only a higher one for 25. It found one for 1 of the 2 that had none.", "In 14 random cases with no spin in the narrower cells, VASP's r²SCAN+rVV10 gave the saddles' heights over their two ends within 0.008 eV of this program's on average (1.0% of their mean size), and 0.04 eV at worst."], "search": "The learned potential PET-MAD relaxed 56 starts, and then 48 changes to the lowest. The starts brought the free molecule down onto the layer or into a hole in it, so a lower form may lie behind a barrier. Some were set aside, as it broke up (43 starts). Another learned potential relaxed the lowest again. DFT relaxed 5 of the proposed structures.", "reaction": "Si2H6(g) → Si2H6*", "its_energy_eV": {"covered": {"rev-vdW-DF2": -0.31, "r²SCAN+rVV10": -0.36, "optB88-vdW": -0.43, "RPBE": 0.18, "range": "0.61 eV, 191% of their mean size (0.12 eV without RPBE)", "signs": "differ, but only by RPBE's"}}, "entrance": "PET-MAD pressed the molecule through the layer onto the slab and lifted it off in several ways, and DFT relaxed only the highest point of the lowest one or two, with the height of its centre held and springs that keep its bonds from stretching far, which can raise it. A point whose layer then moved by over 0.8 Å is passed over, so the easiest way in may be lower. It lay 4.8 Å from the slab, and at -0.22 eV against the free molecule in rev-vdW-DF2. So no clear barrier over the gas was seen, but the potential may hide one further in. The layer moved by up to 0.3 Å in that relaxation, so a point further in may lie higher.", "in_rev-vdW-DF2": {"bonded": "it lies clear of the slab", "bonds_to_the_slab_Å": "none, and the nearest contact is 3.39 Å", "own_bonds_Å": {"Si1–H2": 1.49, "Si1–H3": 1.49, "Si1–H4": 1.49, "Si1–Si5": 2.35, "Si5–H6": 1.5, "Si5–H7": 1.49, "Si5–H8": 1.49}, "bader_charge_e": 0.03, "bader_charges_e": {"Si1": 1.99, "H2": -0.64, "H3": -0.64, "H4": -0.64, "Si5": 1.9, "H6": -0.65, "H7": -0.64, "H8": -0.64}, "work_function_eV": {"the_layer_alone": 5.59, "with_it": 5.51}, "wavenumbers_cm-1": "27 43 54 67 78 155 190 377 393 420 609 617 815 888 911 919 926 934 2086 2148 2152 2159 2163 2174", "to_the_nearest_spectators_Å": ["Si1–F(l) 3.26", "Si5–F(l) 3.37"], "structure_Å": "Si1 0.00 0.00 5.93; H2 -1.17 -0.91 6.06; H3 0.39 0.48 7.29; H4 1.15 -0.76 5.35; Si5 -0.50 1.86 4.59; H6 -0.54 1.50 3.13; H7 0.56 2.89 4.78; H8 -1.82 2.46 4.95; F(l) -0.88 -1.39 3.11; F(l) 2.40 1.02 3.12"}, "notes": ["On the clean face it relaxed to SiH2* + SiH* + 3 H*.", "Some of the clean face's values are from a cell of another width."], "doubts": ["Some of these results are doubtful; see the notes after them."], "notes_on_the_results": {"doubts": ["In rev-vdW-DF2 4 of 5 starts of Si2H6* didn't stay as they were. The lowest of those became SiH3SiH2* + H*, 5.10 eV below the given state, which may be short-lived.", "On PET-MAD 43 of 56 starts of Si2H6* broke up, so it may split where it reaches the slab, as most of those starts put it in a ready hole in the layer. Its state is only the lowest that stayed whole."]}, "run_times": ["a search for a fragment's layers with the learned potential PET-MAD (212 atoms): 6,185 s on 16 vCPUs (AMD EPYC).", "anneals by molecular dynamics, and relaxations with a learned potential, and not DFT (128 atoms): 89 s on one shared H100.", "relaxations with a learned potential, and not DFT, 2 runs (128 to 136 atoms): 1 to 2 s each on one shared H100.", "rev-vdW-DF2 relaxation of a slab in our DFT code, 13 runs (128 to 136 atoms): 179 to 1,084 s each on 16 vCPUs (AMD EPYC, Intel Xeon).", "a run of our DFT code that needed more memory, 3 runs (128 to 136 atoms): 363 to 1,053 s each on 16 vCPUs (AMD EPYC, Intel Xeon).", "rev-vdW-DF2 single point on a slab in our DFT code, with a search for lower electronic states, 3 runs (128 to 136 atoms): 447 to 1,340 s each on 32 vCPUs (AMD EPYC, Intel Xeon).", "a search for a fragment's poses with the learned potential PET-MAD (108 atoms): 309 s on 16 vCPUs (AMD EPYC).", "a search for a fragment's poses among spectators with the learned potential PET-MAD (136 atoms): 1,547 s on 16 vCPUs (AMD EPYC).", "rev-vdW-DF2 single point on a slab in our DFT code, with a search for lower electronic states, 3 runs (128 atoms): 69 to 893 s each on 16 vCPUs (AMD EPYC).", "r²SCAN+rVV10 single point on a slab in our DFT code, with a search for lower electronic states, 4 runs (128 to 136 atoms): 574 to 1,290 s each on 16 vCPUs (Intel Xeon).", "optB88-vdW single point on a slab in our DFT code, with a search for lower electronic states, 4 runs (128 to 136 atoms): 141 to 370 s each on 16 vCPUs (AMD EPYC, Intel Xeon).", "RPBE single point on a slab in our DFT code, with a search for lower electronic states, 4 runs (128 to 136 atoms): 119 to 361 s each on 16 vCPUs (AMD EPYC, Intel Xeon).", "rev-vdW-DF2 relaxation with a molecule's height held in our DFT code, with the learned potential PET-MAD choosing the steps, 2 runs (136 atoms): 450 to 667 s each on 16 vCPUs (Intel Xeon).", "rev-vdW-DF2 force constants of an adsorbate by finite differences in our DFT code, 2 runs (136 atoms): 1,225 to 2,214 s each on 16 vCPUs (Intel Xeon)."]}